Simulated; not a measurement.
{"formula": "Na2ZnSi2O6", "space_group": "C2/c", "property": "orbital make-up of the electronic states", "method": {"name": "r²SCAN, with Löwdin's projections of the states", "program": "our DFT code", "known_error": "In our tests on 61 crystals, our DFT code and VASP agreed within 0.05 eV on a centre and 1 point on a share nine times in ten, but another choice of orbitals often changes a share by 10 to 60% of itself, and typically moves a centre by 0.1 eV, or by 0.3 for an early metal's d and 0.7 for a metal's p."}, "notes": ["Our DFT code projects the states on free atoms' orbitals, made orthogonal by Löwdin's method, and our own script averages over energy, so counts and shares are approximate.", "A shell's centre is the mean energy of the middle 80% of its filled states, over all its element's atoms, and its marks are the means around their 10% and 90% points. Its count includes its share of the bonds, so a formally empty shell has one too.", "What a shell has below the lowest energy that is counted, as in the 2s bands of N, O and F, is left out, so its count can be short.", "In our tests against measurement (in arXiv:1505.05245 and arXiv:2007.11150), r²SCAN put the d states of Zn and Cd 1.6 to 3.2 eV too high.", "Energies are from the valence-band top, and states are counted down to −12 eV, or −17 for Zn 3d. A shell may have gaps between its marks, so its centre is a mean and needn't be a level. Weight in a distant band can pull a mark far out, and the centre too.", "The shares of the highest filled and the lowest empty state are means over any states that are degenerate with them. Those within 0.3 eV can differ, since a flatter band nearby can outweigh that state.", "The remaining notes are on the crystal's structure and ground state.", "A real form can lie above another if it is made at high pressure or temperature. DFT can also misrank two forms, as r²SCAN puts rutile above anatase, and hcp Co above bcc.", "The gap in r²SCAN is typically 20 to 30% too narrow, by our tests."], "caution": "Some of these results are doubtful; see the notes after them.", "structure": {"cell": {"a": 6.135, "b": 9.523, "c": 9.905, "beta": 92.62}, "sites": [["Na", "8f", 0.0643, 0.3237, 0.1052], ["Zn", "4e", 0, 0.7297, 0.25], ["Si", "8f", 0.1523, 0.0145, 0.1384], ["O", "4a", 0, 0, 0], ["O", "4e", 0, 0.0922, 0.25], ["O", "8f", 0.151, 0.3791, 0.8911], ["O", "8f", 0.2282, 0.1378, 0.6925]], "relaxed_in": "r²SCAN", "starting_structure": "a calculated one from the Materials Project"}, "values": {"filled_shells": {"Zn 3d": {"electrons_per_atom": 9.9, "centre_eV": -3.75, "lower_mark_eV": -4.9, "upper_mark_eV": -1.3}, "Si 3p": {"electrons_per_atom": 0.9, "centre_eV": -4.29, "lower_mark_eV": -6.9, "upper_mark_eV": -1.7}, "O 2p": {"electrons_per_atom": 5.2, "centre_eV": -2.52, "lower_mark_eV": -5.8, "upper_mark_eV": -0.5}}, "shares_within_0.3_eV_of_the_valence_band_top_percent": {"O 2p": 85, "Zn 3d": 13, "Si 3p": 1, "the rest": 2}, "shares_within_0.3_eV_of_the_conduction_band_bottom_percent": {"O 2p": 3, "Si 3p": 1, "the rest": 96}, "shares_of_the_highest_filled_state_percent": {"O 2p": 87, "Zn 3d": 12, "the rest": 1}, "shares_of_the_lowest_empty_state_percent": {"O 2p": 1, "Si 3p": 1, "the rest": 98}}, "ground_state": {"method": "r²SCAN", "program": "our DFT code", "energy_above_hull_meV_per_atom": 13, "magnetic_order": "none"}, "notes_on_the_results": {"notes": ["The rest of the states lies in shells that aren't named, such as most elements' outer s, or in no orbital, as between the atoms. At the conduction-band bottom it is so large that the named shells are a poor description. Most metals' empty p shells aren't projected on, so their neighbours' counts and shares take in part of that weight.", "The remaining notes are on the crystal's structure and ground state.", "The crystal lies 13 meV per atom above another structure of this formula, a measured one (COD 1527135) in space group Fdd2."]}, "run_times": {"this_property": ["Our DFT code, r²SCAN single point with density of states (22 atoms, 75 k-points, 726-point k-mesh for the density of states): 45 s on 16 vCPUs (AMD EPYC)."]}}